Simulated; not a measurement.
{"formula": "WNi3Rh4", "space_group": "Pmma", "property": "Bader charges", "method": {"name": "r²SCAN, with Bader's analysis of the density", "program": "our DFT code", "known_error": "In our tests on over 100 crystals, our DFT code's and VASP's mean charges of an element differed by 0.01 e in the median, and by about 0.3 e at most, in perchlorates, where our DFT code's match a calculation with all the electrons."}, "notes": ["Sites are numbered by element in the order of the structure's list, and are given only where an element's atoms differ by 0.05 e or more.", "A Bader charge is not an oxidation state: in a salt it's usually smaller, and in an alloy it also counts how the atoms share the space.", "Our own script averages the atoms' charges, and gives any maximum of the density on a bond between two like atoms of a non-metal or metalloid to those atoms.", "Electrons between the atoms, as in an electride, count as an atom's unless the density has a maximum there.", "The values leave out spin–orbit coupling.", "The remaining notes are on the crystal's structure and ground state.", "r²SCAN can give a metal moments that are too large, or that the real one lacks, and can choose the wrong order."], "values": {"mean_charges_e": {"W": 1.06, "Ni": 0.12, "Rh": -0.35}, "charges_of_unlike_sites_e": {"Ni1": 0.05, "Ni2": 0.1, "Ni3": 0.19}, "mean_basin_volumes_Å3": {"W": 13.0, "Ni": 10.6, "Rh": 14.6}}, "structure": {"cell": {"a": 8.52, "b": 5.391, "c": 4.482}, "sites": [["W", "2a", 0, 0, 0], ["Ni", "2b", 0, 0.5, 0], ["Ni", "2e", 0.25, 0, 0.3597], ["Ni", "2f", 0.25, 0.5, 0.3495], ["Rh", "4h", 0, 0.252, 0.5], ["Rh", "4k", 0.25, 0.2586, 0.8624]], "relaxed_in": "r²SCAN", "starting_structure": "a calculated one from the Alexandria database"}, "ground_state": {"method": "r²SCAN", "program": "our DFT code", "energy_above_hull_meV_per_atom": 81, "magnetic_order": "ferromagnetic"}, "run_times": {"this_property": ["Our DFT code, r²SCAN single point with Bader charges (16 atoms, 450 k-points, spin-polarised): 94 s on 16 vCPUs (Intel Xeon)."]}}